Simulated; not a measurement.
{"formula": "SrGa2Te4", "space_group": "Cccm", "property": "orbital make-up of the electronic states", "method": {"name": "r²SCAN+rVV10, with Löwdin's projections of the states", "program": "our DFT code", "known_error": "In our tests on 61 crystals, our DFT code and VASP agreed within 0.05 eV on a centre and 1 point on a share nine times in ten, but another choice of orbitals often changes a share by 10 to 60% of itself, and typically moves a centre by 0.1 eV, or by 0.3 for an early metal's d and 0.7 for a metal's p."}, "notes": ["Our DFT code projects the states on free atoms' orbitals, made orthogonal by Löwdin's method, and our own script averages over energy, so counts and shares are approximate.", "A shell's centre is the mean energy of the middle 80% of its filled states, over all its element's atoms, and its marks are the means around their 10% and 90% points. Its count includes its share of the bonds, so a formally empty shell has one too.", "Energies are from the valence-band top, and states are counted down to −17 eV. A shell may have gaps between its marks, so its centre is a mean and needn't be a level. Weight in a distant band can pull a mark far out, and the centre too.", "The shares of the highest filled and the lowest empty state are means over any states that are degenerate with them. Those within 0.3 eV can differ, since a flatter band nearby can outweigh that state.", "The rest of the states lies in shells that aren't named, such as most elements' outer s, or in no orbital, as between the atoms. Most metals' empty p shells aren't projected on, so their neighbours' counts and shares take in part of that weight.", "The empty d shell of Sr is projected on for the shares, and not for the counts.", "The d shell of Sr is wide enough to take in part of the neighbours' states, so its weight in the filled states can be too high.", "These states are calculated without spin–orbit coupling, which would split Te 5p.", "The remaining notes are on the crystal's structure and ground state.", "Without spin–orbit coupling, a narrow gap in r²SCAN+rVV10 of a compound of Sb, Te, Hg or Tl can be too wide as well as too narrow.", "With spin–orbit coupling a gap in r²SCAN+rVV10 is usually too narrow, so it needn't be nearer the real one than the gap without."], "caution": "The crystal's structure or ground state is in some doubt; see the notes after the results.", "structure": {"cell": {"a": 6.727, "b": 11.659, "c": 11.713}, "sites": [["Sr", "4a", 0, 0, 0.25], ["Ga", "8l", 0.0012, 0.2581, 0], ["Te", "8k", 0.25, 0.25, 0.1739], ["Te", "8l", 0.2379, 0.9236, 0]], "relaxed_in": "r²SCAN+rVV10", "starting_structure": "a measured one from the Crystallography Open Database"}, "values": {"filled_shells": {"Ga 4s": {"electrons_per_atom": 1.2, "centre_eV": -6.56, "lower_mark_eV": -11.6, "upper_mark_eV": -3.7}, "Ga 4p": {"electrons_per_atom": 1.9, "centre_eV": null, "lower_mark_eV": null, "upper_mark_eV": -1.2}, "Te 5s": {"electrons_per_atom": 1.7, "centre_eV": -10.46, "lower_mark_eV": -11.7, "upper_mark_eV": -6.4}, "Te 5p": {"electrons_per_atom": 4.5, "centre_eV": -1.92, "lower_mark_eV": -4.7, "upper_mark_eV": -0.6}}, "shares_within_0.3_eV_of_the_valence_band_top_percent": {"Te 5p": 90, "Ga 4p": 5, "Sr 4d": 2, "Te 5s": 1, "the rest": 1}, "shares_within_0.3_eV_of_the_conduction_band_bottom_percent": {"Ga 4s": 43, "Te 5p": 38, "Sr 4d": 13, "Ga 4p": 2, "the rest": 4}, "shares_of_the_highest_filled_state_percent": {"Te 5p": 93, "Ga 4p": 3, "Sr 4d": 2, "Te 5s": 1, "the rest": 1}, "shares_of_the_lowest_empty_state_percent": {"Ga 4s": 46, "Te 5p": 36, "Sr 4d": 14, "the rest": 4}}, "ground_state": {"method": "r²SCAN+rVV10", "program": "our DFT code", "energy_above_hull_meV_per_atom": 0, "magnetic_order": "none"}, "notes_on_the_results": {"notes": ["Part of Ga 4p lies far down, among the s bands, which pull its lower mark down to −10.9 eV, and can pull its centre too, which comes out at −4.71 eV, so neither is given as a value.", "The remaining notes are on the crystal's structure and ground state.", "Learned potentials relaxed some other structures of this formula and put them higher, and DFT didn't calculate them, so one may still be lower."]}, "run_times": {"this_property": ["Our DFT code, r²SCAN+rVV10 single point with density of states, 2 runs (14 atoms, 75 k-points, 500-point k-mesh for the density of states): 37 to 53 s each on 16 vCPUs.", "Of these, the runs added for the analysis of the shells used 9.9 vCPU-minutes.", "Of these, the runs added for the analysis of the band edges used 14 vCPU-minutes."]}}